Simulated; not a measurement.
{"formula": "RuSbAs", "space_group": "Pmn2_1", "property": "large polarons", "method": {"name": "r²SCAN, by Fröhlich's model and Feynman's solution of it, from the band masses, the Born charges and the vibrations at Γ", "program": "dft", "known_error": "In our tests on six simple semiconductors and halides, the electrons' coupling lay within 20% of the value that follows from measurements in five (listed by Devreese, arXiv:cond-mat/0004497) and was half of it in CuCl (whose measured phonon we took from memory), and holes, edges of d or f bands and compounds of Pb, Bi or Po weren't tested."}, "notes": ["Spin–orbit coupling is left out. Where an edge is made of the levels of Sb or As, other than s levels, it can change that carrier's mass severalfold, and the other values change with the mass.", "Masses are in electron masses, at the polar phonons' energy from each band edge, and α is the Fröhlich coupling. The model leaves out short-range forces, which can trap a carrier whatever its α.", "Here k is in the reciprocal vectors of the cell that is given."], "caution": "Some of these results are doubtful; see the notes after them.", "structure": {"cell": {"a": 3.117, "b": 5.703, "c": 6.463}, "sites": [["Ru", "2a", 0, 0.2298, 0], ["Sb", "2a", 0, 0.4205, 0.369], ["As", "2a", 0, 0.066, 0.6432]], "relaxed_in": "r²SCAN", "starting_structure": "a calculated one from the Open Quantum Materials Database"}, "values": {"electron_frohlich_coupling": 0.332, "electron_polaron_binding_meV": 10, "electron_polaron_mass_m_e": 0.79, "hole_frohlich_coupling": null, "hole_polaron_binding_meV": null, "hole_polaron_mass_m_e": null, "mean_longitudinal_polar_phonon_meV": 31}, "ground_state": {"method": "r²SCAN", "program": "dft", "energy_above_hull_meV_per_atom": 23, "magnetic_order": "none"}, "notes_on_the_results": {"notes": ["ε∞ is 21.21 and ε₀ is 33.6, and 1/ε∞ − 1/ε₀, as a mean over directions, is 0.0177. The longitudinal polar modes that screen most lie between 19 and 37 meV.", "Electrons, at a point near k = (0.26, 0, 0): the conductivity mass is 0.74, and α uses ⟨√m⟩² = 0.81. Summed over the polar modes, α is 0.33, and with a mean phonon of 30 meV the length √(ħ/2mω) is 12.4 Å. The polaron is bound by 10.1 meV, and its mass is 0.79. With the band's anisotropy, the coupling is taken to add to the polaron's mass as α = 0.38 would in a round band. By direction and band, the masses run from about 0.44 to 2.0 or more, so one mass stands for them only roughly.", "Holes, at a point near k = (0.13, 0.37, 0.02): the conductivity mass is 0.53, and α uses ⟨√m⟩² = 0.54. Summed over the polar modes, α is 0.27, and with a mean phonon of 30 meV the length √(ħ/2mω) is 15.3 Å. The polaron is bound by 8.3 meV, and its mass is 0.55. None of these numbers for the holes counts as a value, since in r²SCAN another valley at the zone-boundary point k = (0.5, 0.5, 0.5), or a flat stretch of the band, lies within 0.05 eV of their edge, and the model leaves that out.", "With so narrow a calculated gap, ε∞ and a light band's mass can be far off, and the polarons' values with them.", "The remaining notes are on the crystal's structure and ground state.", "In r²SCAN, a gap as narrow as this crystal's is often half the real one, or less."]}, "run_times": {"this_property": ["r²SCAN DFPT Γ-point phonons, permittivity and Born charges with their ground state (6 atoms, 200 k-points, further k-points of its own for the field's response): 94 s on 16 vCPUs (Intel Xeon).", "r²SCAN single point with band energies, 6 runs (6 atoms, 200 k-points): from 12 s (bands at 1 k-point) to 28 s (bands at 99 k-points) on 4 vCPUs (Intel Xeon), summing to 1.8 min.", "r²SCAN single point with band energies (6 atoms, 200 k-points, bands at 393 k-points): 22 s on 16 vCPUs (Intel Xeon).", "Together these used 38 vCPU-minutes."]}}